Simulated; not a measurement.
{"formula": "CoP2O6", "space_group": "C2/c", "property": "magnetic ordering temperature, exchange couplings and magnons", "method": {"name": "r²SCAN+U (U = 2.3 eV on Co) fit to collinear orders' energies, with a classical Monte Carlo", "program": "The DFT code and UppASD 6.0.2", "known_error": "On oxides and fluorides with a U it was mostly too low, and came within a quarter of the measured ordering temperature for 7 of 9 in our first test but only 1 of 11 in a second, where it gave 0.1 to 2 times the measured one, and it was far too high for a ferromagnetic iodide."}, "notes": ["These values belong to the calculated collinear order, which may well not be the real one, and another order would have others.", "The couplings are from the energies of collinear orders, with the relaxed crystal held. 13 runs were made, in cells of up to 72 atoms. The k-meshes have 12 to 30 points.", "The model leaves out anisotropy, which can hold a collinear order against a small gain.", "The Curie–Weiss temperature is much rougher than an ordering temperature, and can have the wrong sign where couplings compete.", "A coupling's neighbours are the number of such pairs that an atom of its first site has, on average.", "With the same couplings, quantum spins S would have mean-field and Curie–Weiss temperatures (S + 1)/S times as large as these classical ones.", "With a U the couplings and magnons may still be too strong. Classical spins order too low, which can hide that in the temperature.", "An element's sites are numbered as they come in the structure.", "The remaining notes are on the crystal's structure and ground state.", "In our tests on oxides, the gap in r²SCAN with a U missed measured ones by 0.5 eV on average, and was about as often too wide as too narrow.", "r²SCAN+U can choose the wrong magnetic order, or give one to a crystal that really has none."], "caution": "Some of these results are doubtful; see the notes after them.", "structure": {"cell": {"a": 11.808, "b": 8.31, "c": 9.961, "beta": 118.6}, "sites": [["Co", "4c", 0.25, 0.25, 0], ["Co", "4e", 0, 0.5527, 0.25], ["P", "8f", 0.009, 0.2372, 0.4764], ["P", "8f", 0.1964, 0.0077, 0.6957], ["O", "8f", 0.0348, 0.3795, 0.408], ["O", "8f", 0.0477, 0.2574, 0.917], ["O", "8f", 0.0793, 0.113, 0.1558], ["O", "8f", 0.1406, 0.1387, 0.5622], ["O", "8f", 0.201, 0.4197, 0.8239], ["O", "8f", 0.2329, 0.0791, 0.846]], "relaxed_in": "r²SCAN+U (U = 2.3 eV on Co)", "starting_structure": "a measured one from the Crystallography Open Database"}, "values": {"curie_temperature_K": null, "mean_field_temperature_K": null, "curie_weiss_temperature_K": 0.007, "model_keeps_the_order": false, "magnon_bandwidth_meV": null, "mean_spins_with_what_they_induce_μB": {"Co1": 3.0, "Co2": 3.0}, "chief_couplings": [{"pair": "Co1–Co2", "distance_Å": 3.25, "neighbours": 2, "spins": "half opposed", "J_meV": 0.65}, {"pair": "Co1–Co2", "distance_Å": 5.32, "neighbours": 2, "spins": "half opposed", "J_meV": -0.18}, {"pair": "Co2–Co2", "distance_Å": 5.06, "neighbours": 2, "spins": "parallel", "J_meV": 0.07}, {"pair": "Co1–Co1", "distance_Å": 6.49, "neighbours": 4, "spins": "opposed", "J_meV": -0.5}]}, "ground_state": {"method": "r²SCAN+U", "program": "dft", "energy_above_hull_meV_per_atom": 0, "magnetic_order": "ferrimagnetic", "kind_of_order_is_decided_in_this_method": false}, "notes_on_the_results": {"notes": ["They are fitted to E = −Σ J e·e over pairs of unit vectors, so a positive J favours parallel spins. There are 7 couplings, out to 7.1 Å, which take in those of longer bonds. Of the couplings, 3 are too small to tell from none, and taken as none. The fit misses the energies by 0.01 meV per spin, where those energies span 2.2 meV per spin. One of the orders lies 0.75 meV per spin below the calculated order.", "All of one atom's couplings add up to: Co1 +2.00, Co2 +0.15 meV. In such a sum each counts as positive where it favours this order. In the model, parallel spins lie 0.54 meV per spin above this order, with the structure held.", "Cooled in UppASD, the model ends in another collinear order, 0.75 meV per spin below this order. That gain is 58.4% of the cooled state's energy. In that state the Co1–Co2 pairs at 3.25 Å that are opposed in this order have a mean cosine of +1.00, and the Co1–Co2 pairs at 5.32 Å that are parallel in this order have a mean cosine of −1.00.", "In a classical Monte Carlo (UppASD) the cooled state orders at 7.5 K, against 11 K in mean field. Since that state isn't the collinear order that was calculated, neither of its temperatures is given as a value. In a ferrimagnet the Curie–Weiss temperature describes only the susceptibility far above the transition, and says little about the transition itself.", "The remaining notes are on the crystal's structure and ground state.", "The magnetic order is undecided, since the lowest states are too close to rank with confidence."]}, "run_times": {"this_property": ["r²SCAN+U single point, 13 runs (spin-polarised): from 19 s (36 atoms, 30 k-points) to 58 s (72 atoms, 18 k-points) on 16 vCPUs (AMD EPYC), summing to 7.2 min.", "UppASD, classical Heisenberg Monte Carlo temperature scan with the model's ground state (4 spins and 14 couplings per cell, supercells of some thousands of spins): 20 s on 16 vCPUs (Intel Xeon).", "Together these used 2.0 vCPU-hours."]}}